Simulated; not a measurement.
{"formula": "Cu2InAlSe4", "space_group": "I-42m", "property": "point defect", "of": {"defect": "Mg on Al's site"}, "method": {"name": "HSE06 supercell at one k-point, with the atoms held where r²SCAN left them after a search in PBEsol, and corrected for its size", "program": "VASP 6.6.1, with our DFT code for the band gap and the permittivities, and pydefect 0.10.1 for the correction"}, "notes": ["Charges from +1 to −1 were calculated, in a supercell of 48 atoms whose images lie 10.6 Å apart. There, at one mean-value k-point, away from Γ, VASP relaxed eight defect structures with PBEsol, and then, with r²SCAN, the best at each charge that the defect held. A relaxation stops, often at its first step in the second functional, once it is predicted to gain under 4 meV more in the first or 8 meV in the second, and that gain is counted. One that runs out of steps may have up to 50 meV left. The size correction (after Kumagai and Oba) uses a static permittivity of 9.9 to 10.8 by axis, from our DFT code's perturbation theory with r²SCAN. That functional gives this crystal a direct gap of only 0.43 eV, so the permittivity is a rough one, from a coarse k-mesh that avoids the points of high symmetry.", "Only the nearest neighbours are listed, so longer bonds may be left out.", "The remaining notes are on the crystal's structure and ground state.", "r²SCAN puts Cu's and Ag's filled d levels too high, so such a compound's gap is typically 0.6 to 1.1 eV too narrow, and can close."], "caution": "Some of these results are doubtful; see the notes after them.", "values": {"host_band_gap_eV": 1.18, "stable_charges": [0, -1], "transition_levels": [{"charges": "0/-1", "above_valence_band_eV": null, "below_conduction_band_eV": null}]}, "structure": {"cell": {"a": 5.694, "c": 11.354}, "sites": [["Cu", "4d", 0, 0.5, 0.25], ["In", "2a", 0, 0, 0], ["Al", "2b", 0, 0, 0.5], ["Se", "8i", 0.2341, 0.2341, 0.3673]], "relaxed_in": "r²SCAN", "starting_structure": "a calculated one from the Alexandria database"}, "ground_state": {"method": "r²SCAN", "program": "our DFT code", "energy_above_hull_meV_per_atom": 5, "magnetic_order": "none"}, "notes_on_the_results": {"notes": ["VASP then ran HSE06 on two of the defect's structures and on the perfect cell, with the atoms held. Those are the states that were stable in r²SCAN or might become so, and the hybrid hasn't tested any other charge. The valence-band top is the perfect cell's highest level, moved by r²SCAN's step from its k-point to the true top, and the gap of 1.2 eV is HSE06's by our DFT code.", "A carrier is widely spread in the hybrid. In so small a cell its exchange with itself and the size correction then make its level too deep, so that isn't settled. In our tests such acceptors came out 0.15 to 0.35 eV deeper than measured.", "As the Fermi level rises through the gap, the defect's charge goes from 0 to −1. (0/−1) isn't settled, and came out 0.26 eV above the valence-band top and 0.91 eV below the conduction-band bottom. No positive state was found to be stable in the gap.", "Counting from the valence-band top, the study from r²SCAN's energies, in the same gap, has (0/−1) shallow, about 0.08 eV from the valence-band top by a hydrogen-like model.", "At a charge of −1, it has 4 Se at 2.53 Å, where Al had 4 Se at 2.41 Å. At a charge of 0, with one unpaired electron, it has 4 Se at 2.53 Å, where Al had 4 Se at 2.41 Å.", "At a charge of 0 a carrier has a wide orbital, which in so small a cell gains up to 0.12 eV too much by exchange with itself, so it may be bound that much less.", "Another form of this crystal is 1 meV per atom lower, so this one may be unstable to a distortion that this supercell can't hold."], "on_the_method": {"known_error": "Only two deep acceptors' levels were checked, which were 0.06 and 0.13 eV deeper than measured."}}, "run_times": {"this_property": ["Our DFT code, r²SCAN single point (8 atoms, 75 k-points): 9 s on 4 vCPUs (Intel Xeon).", "Our DFT code, HSE06 single point with band energies (8 atoms, 75 k-points, bands at 1 k-point): 45 s on 16 vCPUs (Intel Xeon).", "Our DFT code, r²SCAN single point with band energies (8 atoms, 5×5×5 k-mesh, bands at 4 k-points): 9 s on 4 vCPUs (Intel Xeon).", "Our DFT code, r²SCAN DFPT permittivity and Born charges with their ground state (8 atoms, 75 k-points): 17 min on 4 vCPUs (Intel Xeon).", "Our DFT code, r²SCAN DFPT Γ-point phonons with their ground state (8 atoms, 75 k-points): 16 min on 16 vCPUs (Intel Xeon).", "pydefect, finite-size charge corrections, 8 runs: 2 to 4 s each on 4 vCPUs, summing to 22 s.", "Its runs, timed or not, include those on the perfect crystal, and the semilocal search for the defect's structures."]}}